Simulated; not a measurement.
{"formula": "Hf3CoC", "space_group": "Cmcm", "property": "relaxed structure and formation energy", "method": {"name": "r²SCAN", "program": "dft", "known_error": "On magnetic metals in our tests, it missed measured formation enthalpies by 0.08 eV per atom and volumes by 2% on average. Its competing phases and elements may have used any of our builds. Put on one zero, their energies agreed within 0.13 meV per atom in nine of ten, but about one magnetic run in fifty ended in another state."}, "notes": ["A learned potential took the relaxation's first steps, and DFT finished it. No distortion of lower symmetry was looked for, except any that an order of spins or orbitals brings, so the crystal may be unstable against one.", "The values with spin–orbit coupling rest on a further run, with no atom moved and the spins started along c. All the others leave it out.", "The hull is built from a list of measured and predicted phases of these elements, in the same method. Most of those were relaxed by a learned potential and then loosely by DFT, which in a few left the potential's cell as it was.", "In our tests the cohesive energies of 22 transition metals missed by 0.4 eV per atom on average, and a compound carries its elements' errors in proportion.", "The states at the Fermi level are averaged over about 0.1 eV.", "A label such as Hf1 counts that element's sites, in the structure's order.", "Our list of phases has no other structure of this formula, so none was compared.", "r²SCAN puts the magnetic metals Cr, Fe and Co too low in energy beside many of their compounds, so one that has been made can seem unstable, most of all where that element is among its competing phases. In our tests, the formation energies of CoSb, Co₂P, Zr₂Co, HfCo₂, FeGe, FeSi and Cr₃Si lay about 0.1 to 0.2 eV per atom above measured ones, but those of Pt's alloys with Cr or Fe (CrPt₃, FePt, FePt₃ and Fe₃Pt) lay about as far below.", "r²SCAN can give a metal moments that are too large, or that the real one lacks, and can choose the wrong order."], "structure": {"cell": {"a": 3.27, "b": 11.164, "c": 8.76}, "sites": [["Hf", "4c", 0, 0.0669, 0.25], ["Hf", "8f", 0, 0.3673, 0.0642], ["Co", "4c", 0, 0.7482, 0.25], ["C", "4a", 0, 0, 0]], "relaxed_in": "r²SCAN", "before_relaxation": {"source": "a calculated one from the Open Quantum Materials Database", "space_group": "Cmcm", "cell": {"a": 3.275, "b": 11.148, "c": 8.76}, "sites": [["Hf", "4c", 0, 0.0688, 0.25], ["Hf", "8f", 0, 0.3667, 0.065], ["Co", "4c", 0, 0.7481, 0.25], ["C", "4a", 0, 0, 0]]}}, "values": {"formation_energy_eV_per_atom": -0.559, "energy_above_hull_meV_per_atom": 71, "cohesive_energy_eV_per_atom": 6.84, "band_gap_eV": 0.0, "states_at_fermi_level_per_eV_per_atom": 0.53, "unenhanced_sommerfeld_coefficient_mJ_per_K2_per_mol_of_atoms": 1.25, "density_g_per_cm3": 12.59, "volume_Å3_per_atom": 15.99, "magnetic_order": "antiferromagnetic", "kind_of_order_is_decided_in_this_method": true, "net_moment_μB_per_formula_unit": 0.0, "formation_energy_with_spin_orbit_eV_per_atom": -0.565, "band_gap_with_spin_orbit_eV": 0.0, "states_at_fermi_level_with_spin_orbit_per_eV_per_atom": 0.53, "dimensions_of_bonding": 3, "is_polar": false, "nearest_neighbours_Å": {"Hf–C": 2.28, "Hf–Co": 2.6}, "neighbours": {"Hf1": "2 C at 2.31 Å (142° apart), 2 Co at 2.60 Å and 10 Hf (4 at 3.21, 2 at 3.27 and 4 at 3.28 Å)", "Hf2": "2 C at 2.28 Å (92° apart), 3 Co (2 at 2.66 and 1 at 3.04 Å) and 10 Hf at 3.17 to 3.29 Å", "Co": "8 Hf (2 at 2.60, 4 at 2.66 and 2 at 3.04 Å)", "C": "6 Hf (4 at 2.28 and 2 at 2.31 Å) [CHf₆ octahedron]"}, "shortest_distances_of_other_pairs_Å": {"Co–Co": 3.27}, "lowest_mixture_of_other_formulas": [{"formula": "Hf3C2", "space_group": "Fddd", "share_of_atoms": 0.5, "formation_energy_eV_per_atom": -0.929, "structure_is_from": "Alexandria"}, {"formula": "HfCo", "space_group": "Pm-3m", "share_of_atoms": 0.4, "formation_energy_eV_per_atom": -0.412, "structure_is_from": "the Materials Project"}, {"formula": "Hf", "share_of_atoms": 0.1}], "energy_above_that_mixture_meV_per_atom": 71}, "notes_on_the_results": {"notes": ["The formation energy is relative to hcp Hf, ferromagnetic fcc Co (lower in r²SCAN than its usual form) and graphite."]}, "run_times": {"relaxation_and_ground_state": ["The learned potential PET-OMat, first guess at the structure, which DFT may not use (10 atoms): 9 s on 4 vCPUs (AMD EPYC).", "r²SCAN single point, 4 runs (10 atoms): from 8 s (192 k-points, light settings) to 77 s (192 k-points, spin-polarised, light settings) on 4 vCPUs (AMD EPYC), summing to 1.9 min.", "r²SCAN single point, 11 runs (spin-polarised): from 16 s (10 atoms, 600 k-points) to 3.1 min (40 atoms, 48 k-points, light settings) on 16 vCPUs, summing to 9.4 min.", "r²SCAN relaxation, 2 runs (spin-polarised): 25 s (10 atoms, 288 k-points, 6 steps) and 72 s (20 atoms, 324 k-points, 4 steps) on 16 vCPUs.", "r²SCAN single point with band energies (20 atoms, 324 k-points, bands at 152 k-points, spin-polarised): 60 s on 16 vCPUs (AMD EPYC).", "r²SCAN single point with density of states (20 atoms, 72 k-points, 576-point k-mesh for the density of states, spin-polarised): 50 s on 16 vCPUs (Intel Xeon).", "r²SCAN+SOC single point with density of states (20 atoms, 72 k-points, 576-point k-mesh for the density of states): 4.1 min on 16 vCPUs (Intel Xeon).", "Together these used 4.7 vCPU-hours."]}}